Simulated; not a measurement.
{"series": "Core levels after a step on Ru(0001), with a quarter layer of O in hcp hollows (2×2): HfL₄ dissociates at its bond to L", "what_changes": "the ligand L", "about": "These values are gathered from the members' own records, and the series may have further members that aren't given here. A pair of members is compared in the methods that have both. The methods disagree on it if two put it in opposite orders, each by more than any stated margin, and it's otherwise too close to tell if one is within that margin. Signs are counted likewise. A percentage is null where the mean size is within the margin. Agreement between methods doesn't show that they're right.", "quantities": [{"quantity": "Hf 4f7/2 binding energy from the Fermi level, in eV", "methods_and_checks": ["Plane-wave PAW DFT in VASP 6.6.1, as the difference of total energies with and without a core hole, corrected on a surface for the hole's periodic images. Each functional takes the same structure, which r²SCAN+rVV10 in our DFT code relaxed, mostly from a learned potential's proposal. Each element's binding energies are tied to one measured line, so the functionals' agreement on their size shows little, and it's their changes between members that test them. The runs have a frozen core, and on our test molecules r²SCAN's 2p shifts of Al, Si, P and S were on average 6 to 7% larger than all-electron PySCF's, by up to 0.6 eV, and some metals' were off by as large a share or more. A small shift whose initial- and final-state parts nearly cancel can be off by a larger one. A member with unlike atoms of an element gives the sort that its note names. Unless the quantity names an element, that atom can be of another element from one member to the next, as the one that binds comes first. Outside metals each face has its own zero, its vacuum level, so a change of binding energy between faces includes that of their potentials, and spectra wouldn't show it as it stands. Members can differ in their site and coverage, and their own records have the known errors."], "members": [{"member": "Cl", "note": "4f7/2 of Hf in Cl3Hf, bonded to 3 Cl, and to O and Ru of the surface; its sort is unchecked against measurements", "r²SCAN": 15.61, "RPBE": 15.49, "PBEsol": 15.4}, {"member": "NMe₂", "note": "4f7/2 of Hf in C6H18HfN3, bonded to 3 N, and to O and 2 Ru of the surface; its sort is unchecked against measurements", "r²SCAN": 15.09, "RPBE": 15.0, "PBEsol": 14.86}], "agreement": {"margin": 0.1, "all methods": {"on_each_member's_sign": {"agree": 2, "disagree": 0}, "on_each_pair's_order": {"agree": 1, "disagree": 0}}, "RPBE against r²SCAN": {"on_each_member's_sign": {"agree": 2, "disagree": 0}, "on_each_pair's_order": {"agree": 1, "disagree": 0}, "mean_difference": -0.105, "mean_absolute_difference_as_percent_of_the_mean_size": 0.7, "mean_absolute_difference_in_changes_between_members_as_percent_of_their_mean_size": 5.8}, "PBEsol against r²SCAN": {"on_each_member's_sign": {"agree": 2, "disagree": 0}, "on_each_pair's_order": {"agree": 1, "disagree": 0}, "mean_difference": -0.22, "mean_absolute_difference_as_percent_of_the_mean_size": 1.4, "mean_absolute_difference_in_changes_between_members_as_percent_of_their_mean_size": 3.8}}}, {"quantity": "shift from the substrate's own line, of a surface atom that the species has changed, in eV", "methods_and_checks": ["Plane-wave PAW DFT in VASP 6.6.1, as the difference of total energies with and without a core hole, corrected on a surface for the hole's periodic images. Each functional takes the same structure, which r²SCAN+rVV10 in our DFT code relaxed, mostly from a learned potential's proposal. Each element's binding energies are tied to one measured line, so the functionals' agreement on their size shows little, and it's their changes between members that test them. The runs have a frozen core, and on our test molecules r²SCAN's 2p shifts of Al, Si, P and S were on average 6 to 7% larger than all-electron PySCF's, by up to 0.6 eV, and some metals' were off by as large a share or more. A small shift whose initial- and final-state parts nearly cancel can be off by a larger one. A member with unlike atoms of an element gives the sort that its note names. Unless the quantity names an element, that atom can be of another element from one member to the next, as the one that binds comes first. Outside metals each face has its own zero, its vacuum level, so a change of binding energy between faces includes that of their potentials, and spectra wouldn't show it as it stands. Members can differ in their site and coverage, and their own records have the known errors."], "members": [{"member": "Cl", "note": "3d5/2 of surface Ru bonded to 9 Ru, and to Cl of the species; its sort is unchecked against measurements", "r²SCAN": -0.28, "RPBE": -0.26, "PBEsol": -0.23}, {"member": "NMe₂", "note": "3d5/2 of surface Ru bonded to O and 9 Ru, and to N of the species; its sort is unchecked against measurements", "r²SCAN": 0.24, "RPBE": 0.21, "PBEsol": 0.23}], "agreement": {"margin": 0.1, "all methods": {"on_each_member's_sign": {"agree": 2, "disagree": 0}, "on_each_pair's_order": {"agree": 1, "disagree": 0}}, "RPBE against r²SCAN": {"on_each_member's_sign": {"agree": 2, "disagree": 0}, "on_each_pair's_order": {"agree": 1, "disagree": 0}, "mean_difference": -0.005, "mean_absolute_difference_as_percent_of_the_mean_size": 9.6, "mean_absolute_difference_in_changes_between_members_as_percent_of_their_mean_size": 9.6}, "PBEsol against r²SCAN": {"on_each_member's_sign": {"agree": 2, "disagree": 0}, "on_each_pair's_order": {"agree": 1, "disagree": 0}, "mean_difference": 0.02, "mean_absolute_difference_as_percent_of_the_mean_size": 11.5, "mean_absolute_difference_in_changes_between_members_as_percent_of_their_mean_size": 11.5}}}]}